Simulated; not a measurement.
{"fragment": "CH3F", "formula": "CH3F", "face": "C54-TiSi₂(131)", "about": "Part of a network of reactions for the thermal atomic layer deposition of TiSi2 on itself. The slab was cut from the crystal at rev-vdW-DF2's lattice (a = 4.805, b = 8.267, c = 8.541 Å), and is 7.5 Å thick, with its lowest 50% of atoms held and Si and Ti outermost. In rev-vdW-DF2 its surface energy is 10% above that of the lowest face that was tried, (111), at chemical potentials midway between those of the film's equilibria with its two neighbouring solids. In rev-vdW-DF2's tests of this slab with Cl, CO and an adatom, a finer k-mesh than the energies' moved an energy of adsorption by up to 0.01 eV (0.8%), a wider cell (where the site was the same) by 0.008 eV (0.5%), and more held layers by 0.01 eV (0.7%), where the percentages are of those energies' mean size. By rev-vdW-DF2's static energies this ending would take up more Si even at the film's Si-poor limit, so a lone fragment here binds to a face that would probably be partly covered. The film is taken to be this form of the crystal, though it may grow in another, or be amorphous.", "method": "Plane-wave PAW DFT. rev-vdW-DF2 made the structures and vibrations, from starts that learned potentials proposed, and r²SCAN+rVV10, optB88-vdW and RPBE are single points on those structures. optB88-vdW is close kin to rev-vdW-DF2, so their agreement shows little, and RPBE has no dispersion, so it binds large fragments too weakly. A star marks what is adsorbed. Each fragment is alone in its cell on a clean face, where a film that grows is crowded and rough. Energies are electronic, with no zero-point energy unless they say so. The slab is Ti24Si48, with its lowest 36 atoms held, in a cell of 1.11 nm² by 25 Å, with a dipole correction. Its k-mesh is 2×2 shifted for structures and 3×3 shifted for energies, which are extrapolated from a Gaussian smearing of 0.2 eV. Each energy had a search for lower electronic states. rev-vdW-DF2's also tested for a magnet, and the other methods have spin only where it found one. Free molecules and solids were relaxed in rev-vdW-DF2 too, in cells and meshes of their own, and each method has one cutoff for them and the slab. Atoms count as bonded within 1.22 times the sum of their covalent radii plus 0.1 Å, and hollows of different stacking aren't told apart. Wavenumbers are with the slab held still, so by the reduced mass the stretch of a bond to one of its atoms is too low, by up to about half where that atom is much the lighter.", "search": "The learned potential PET-MAD relaxed 40 starts, which were made by docking it at random sites. It then tried 16 changes to the lowest. Another learned potential relaxed 96 more starts. DFT relaxed 5 of the proposed structures.", "known_errors": ["Against 9 binding energies of H, O and small molecules on Ru, Rh and Ir, derived from measurements, the mean absolute error was 0.33 eV (29% of the mean size) in rev-vdW-DF2, 0.49 (43%) in r²SCAN+rVV10, 0.33 (29%) in optB88-vdW and 0.29 (25%) in RPBE. In rev-vdW-DF2, all of them were too strong. RPBE's error is mostly that of NH₃ and two alkanes, which it binds too weakly or not at all. In rev-vdW-DF2, 7 differences between them of over 0.2 eV (0.61 on average) were 25% off, and 100% had the right sign. So rev-vdW-DF2 missed our pass mark (0.2 eV and 25%, with differences under 50% off and 85% right in sign). Trends between faces are barely tested. No measured case had a halogen, a precursor or a large ligand, or was on Mo or a compound.", "A random 75 early fragments were searched again, about three times as hard and from another seed. In rev-vdW-DF2 that found a state over 0.1 eV lower (3% of a mean formation energy) in 6 of them, by at most 0.8 eV. The larger ones among them had had about 50 to 65 starts on PET-MAD, where later ones have 112."], "adsorption_energy_eV": {"reaction": "CH3F(g) → CH3F*", "rev-vdW-DF2": -0.8, "r²SCAN+rVV10": -0.92, "optB88-vdW": -0.86, "RPBE": -0.35, "range": "0.57 eV, 78% of their mean size (0.12 eV without RPBE)", "signs": "agree"}, "formation_energy_eV": {"reaction": "CH4(g) + HF(g) → CH3F* + H2(g)", "rev-vdW-DF2": 0.31, "r²SCAN+rVV10": 0.28, "optB88-vdW": 0.22, "RPBE": 0.86, "range": "0.64 eV, 153% of their mean size (0.09 eV without RPBE)", "signs": "agree"}, "desorption": {"about": "Whole, by detailed balance with an ideal gas, assuming that every collision sticks with no barrier, on 15 sites a nm². It may react sooner. The adsorbate's atoms vibrate harmonically on a rigid slab, with imaginary modes and those under 50 cm⁻¹ raised to that, which understates the entropy of what is loosely bound.", "°C": [200, 300, 400], "rev-vdW-DF2_zero_point_change_on_adsorbing_eV": 0.04, "free_energy_of_adsorption_at_10_Pa_eV": {"rev-vdW-DF2": [0.29, 0.51, 0.72], "r²SCAN+rVV10": [0.18, 0.39, 0.6], "optB88-vdW": [0.24, 0.45, 0.66], "RPBE": [0.75, 0.96, 1.17]}, "log10_rate_constant_per_s": {"rev-vdW-DF2": [7.3, 8.5, 9.4], "r²SCAN+rVV10": [6.0, 7.5, 8.5], "optB88-vdW": [6.7, 8.1, 9.0], "RPBE": [12.1, 12.5, 12.8], "range": [6.1, 5.0, 4.3], "range_without_RPBE": [1.3, 1.0, 0.9]}}, "in_rev-vdW-DF2": {"bonded": "F to 1 Ti", "bonds_to_the_slab_Å": {"F5–Ti(s)": [2.15]}, "own_bonds_Å": {"C1–H2": 1.1, "C1–H3": 1.1, "C1–H4": 1.09, "C1–F5": 1.45}, "bader_charge_e": -0.02, "bader_charges_e": {"C1": 0.45, "H2": 0.07, "H3": 0.07, "H4": 0.06, "F5": -0.67}, "work_function_eV": {"clean": 4.38, "with_it": 3.71}, "d_band_centre_of_the_bonded_atoms_when_clean_eV": 0.95, "largest_move_of_a_slab_atom_Å": 0.07, "wavenumbers_cm-1": "56 74 86 115 159 228 872 1138 1142 1414 1419 1429 2967 3072 3088", "poses_and_their_eV_above_it_on_the_structures_mesh": [["F to 1 Ti", 0.0], ["F to 1 Ti", 0.02]], "structure_Å": "C1 0.00 0.00 2.96; H2 -1.07 0.16 2.80; H3 0.59 0.85 2.60; H4 0.24 -0.29 3.98; F5 0.36 -1.14 2.14; Ti(s) 0.30 -1.38 0.00"}, "run_times": ["a search for a fragment's poses with the learned potential PET-MAD (77 atoms): 189 s on 16 vCPUs (AMD EPYC).", "relaxations with a learned potential, and not DFT (77 atoms): 20 s on one shared H100.", "rev-vdW-DF2 relaxation of a slab, 6 runs (72 to 77 atoms): 31 to 443 s each on 16 vCPUs (AMD EPYC, Intel Xeon).", "rev-vdW-DF2 single point on a slab, with a search for lower electronic states, 3 runs (72 to 77 atoms): 14 to 344 s each on 16 vCPUs (AMD EPYC, Intel Xeon).", "r²SCAN+rVV10 single point on a slab, with a search for lower electronic states, 2 runs (72 to 77 atoms): 104 to 162 s each on 16 vCPUs (AMD EPYC, Intel Xeon).", "optB88-vdW single point on a slab, with a search for lower electronic states, 2 runs (72 to 77 atoms): 31 to 54 s each on 16 vCPUs (AMD EPYC).", "RPBE single point on a slab, with a search for lower electronic states, 2 runs (72 to 77 atoms): 25 to 40 s each on 16 vCPUs (AMD EPYC, Intel Xeon).", "rev-vdW-DF2 force constants of an adsorbate by finite differences in the DFT code (77 atoms): 870 s on 16 vCPUs (Intel Xeon)."]}